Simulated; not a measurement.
{"formula": "La3IrAu", "space_group": "Pnma", "property": "relaxed structure and formation energy", "method": {"name": "r²SCAN", "program": "dft", "known_error": "On alloys and other crystals with few anions or none in our tests, it missed measured formation enthalpies by 0.05 eV per atom and volumes by 1.5% on average. Its competing phases and elements may have used any of our builds. Put on one zero, their energies agreed within 0.13 meV per atom in nine of ten, but about one magnetic run in fifty ended in another state."}, "notes": ["A learned potential took the relaxation's first steps, and DFT finished it. No distortion of lower symmetry was looked for, except any that an order of spins or orbitals brings, so the crystal may be unstable against one.", "The values with spin–orbit coupling rest on a further run, with no atom moved. All the others leave it out.", "The hull is built from a list of measured and predicted phases of these elements, in the same method. Most of those were relaxed by a learned potential and then loosely by DFT, which in a few left the potential's cell as it was.", "In our tests the cohesive energies of 22 transition metals missed by 0.4 eV per atom on average, and a compound carries its elements' errors in proportion.", "The states at the Fermi level are averaged over about 0.1 eV.", "A label such as La1 counts that element's sites, in the structure's order.", "The formation energy is relative to double hcp La, fcc Ir and fcc Au."], "structure": {"cell": {"a": 9.039, "b": 4.274, "c": 15.368}, "sites": [["La", "4c", 0.0134, 0.25, 0.1048], ["La", "4c", 0.1699, 0.25, 0.7053], ["La", "4c", 0.354, 0.25, 0.9531], ["Ir", "4c", 0.2943, 0.25, 0.5418], ["Au", "4c", 0.1206, 0.25, 0.3013]], "relaxed_in": "r²SCAN", "before_relaxation": {"source": "a guess, made by putting other elements into another crystal's structure, and relaxing or resizing it with learned potentials", "space_group": "Pnma", "cell": {"a": 8.547, "b": 4.358, "c": 15.437}, "sites": [["La", "4c", 0.01, 0.25, 0.1041], ["La", "4c", 0.1585, 0.25, 0.708], ["La", "4c", 0.3546, 0.25, 0.9584], ["Ir", "4c", 0.2923, 0.25, 0.5454], ["Au", "4c", 0.129, 0.25, 0.3072]]}}, "values": {"formation_energy_eV_per_atom": -0.773, "energy_above_hull_meV_per_atom": 8, "cohesive_energy_eV_per_atom": 5.24, "band_gap_eV": 0.0, "states_at_fermi_level_per_eV_per_atom": 0.97, "unenhanced_sommerfeld_coefficient_mJ_per_K2_per_mol_of_atoms": 2.29, "density_g_per_cm3": 9.02, "volume_Å3_per_atom": 29.69, "magnetic_order": "none", "formation_energy_with_spin_orbit_eV_per_atom": -0.768, "band_gap_with_spin_orbit_eV": 0.0, "states_at_fermi_level_with_spin_orbit_per_eV_per_atom": 0.98, "dimensions_of_bonding": 3, "is_polar": false, "nearest_neighbours_Å": {"La–Ir": 2.75, "La–Au": 3.17}, "neighbours": {"La1": "3 Ir (2 at 2.92 and 1 at 3.00 Å), 2 Au at 3.17 and 3.83 Å and 9 La at 3.86 to 4.05 Å", "La2": "1 Ir at 2.75 Å, 4 Au (2 at 3.21 and 2 at 3.39 Å) and 5 La (1 at 3.75, 2 at 3.89 and 2 at 3.98 Å)", "La3": "2 Ir at 2.87 Å (96° apart), 2 Au at 3.17 Å and 4 La (2 at 3.69, 1 at 3.75 and 1 at 3.86 Å)", "Ir": "6 La at 2.75 to 3.00 Å [octahedron, angles 82 to 104°]", "Au": "8 La (7 at 3.17 to 3.39 and 1 at 3.83 Å)"}, "lowest_mixture_of_other_formulas": [{"formula": "La5IrAu2", "space_group": "Pnma", "share_of_atoms": 0.533, "formation_energy_eV_per_atom": -0.747, "structure_is_by_analogy": true}, {"formula": "La4Ir2Au", "space_group": "Pnma", "share_of_atoms": 0.467, "formation_energy_eV_per_atom": -0.819, "structure_is_by_analogy": true}], "energy_above_that_mixture_meV_per_atom": 8}, "notes_on_the_results": {"notes": ["Another structure of this formula, one from Alexandria in space group Cmcm, lies 5 meV per atom above the crystal, which counts as a tie, and its volume is about 2% larger.", "No lower state came from starting with parallel or opposed spins."]}, "run_times": {"relaxation_and_ground_state": ["The learned potential PET-MAD, first guess at the structure, which DFT may not use (20 atoms): 14 s on 4 vCPUs (AMD EPYC).", "r²SCAN single point, 2 runs (20 atoms): 43 s (60 k-points, light settings) and 70 s (16 k-points, spin-polarised) on 4 vCPUs (Intel Xeon).", "r²SCAN single point, 21 runs (20 atoms): from 12 s to 88 s (both of those: 60 k-points, spin-polarised, light settings) on 16 vCPUs, summing to 17 min.", "r²SCAN relaxation (20 atoms, 72 k-points, 8 steps): 84 s on 16 vCPUs (Intel Xeon).", "r²SCAN single point with band energies (20 atoms, 84 k-points, bands at 102 k-points): 1.8 min on 16 vCPUs (Intel Xeon).", "r²SCAN single point with density of states (20 atoms, 32 k-points, 256-point k-mesh for the density of states): 33 s on 16 vCPUs (Intel Xeon).", "r²SCAN+SOC single point with density of states (20 atoms, 32 k-points, 256-point k-mesh for the density of states): 3.9 min on 16 vCPUs (Intel Xeon).", "Together these used 6.6 vCPU-hours."]}}